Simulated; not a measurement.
{"formula": "Li4CoCr3O8", "space_group": "P2/m", "property": "effective masses", "method": {"name": "r²SCAN+U without spin–orbit coupling or phonons, as the bare bands' conductivity masses, averaged over each edge's carriers at 300 K", "program": "The DFT code and BoltzTraP2 26.3.1"}, "notes": ["A carrier's mass is the harmonic mean over directions.", "The distance to the next band is the least at one k-point, among the states within 0.1 eV of the edge.", "The moments are held in their order, which a real crystal may have lost at 300 K. Another order, even of nearly the same energy, can halve or double a heavy mass.", "The calculated cell is nearly 8 copies of a smaller one. That folds the bands, so the next band can be the same one, brought from another wavevector.", "These masses can depend strongly on the U, and with the same U two codes differed by a quarter in one of our tests. Real carriers in such a crystal may hop as small polarons, which are left out.", "The remaining notes are on the crystal's structure and ground state.", "In our tests on oxides, the gap in r²SCAN with a U missed measured ones by 0.5 eV on average, and was about as often too wide as too narrow.", "r²SCAN+U can choose the wrong magnetic order, or give one to a crystal that really has none."], "caution": "Some of these results are doubtful; see the notes after them.", "values": {"electron_mass_mₑ": 4.1, "electron_masses_by_direction_mₑ": {"along b": 2.0, "at 16° from the normal to the bc plane": 7.0, "at 16° from c": 11}, "electron_density_of_states_mass_mₑ": 5.7, "effective_density_of_conduction_states_at_300_K_per_cm3": 3.4e+20, "distance_to_the_next_conduction_band_of_its_spin_eV": 0.03, "hole_mass_mₑ": 8.1, "hole_masses_by_direction_mₑ": {"at 2° from a": 4.2, "along b": 13, "at 2° from the normal to the ab plane": 19}, "hole_density_of_states_mass_mₑ": 6.0, "effective_density_of_valence_states_at_300_K_per_cm3": 3.7e+20, "distance_to_the_next_valence_band_of_its_spin_eV": 0.06}, "structure": {"cell": {"a": 4.97, "b": 5.761, "c": 5.049, "beta": 109.12}, "sites": [["Li", "1a", 0, 0, 0], ["Li", "1b", 0, 0.5, 0], ["Li", "2j", 0.5, 0.2443, 0], ["Co", "1g", 0.5, 0, 0.5], ["Cr", "1h", 0.5, 0.5, 0.5], ["Cr", "2k", 0, 0.247, 0.5], ["O", "2m", 0.2499, 0, 0.7246], ["O", "2n", 0.2393, 0.5, 0.729], ["O", "4o", 0.2626, 0.2437, 0.2757]], "relaxed_in": "r²SCAN+U (U = 2.3 eV on Co and 1 eV on Cr)", "starting_structure": "a calculated one from the Materials Project"}, "ground_state": {"method": "r²SCAN+U", "program": "dft", "energy_above_hull_meV_per_atom": 5, "magnetic_order": "antiferromagnetic"}, "notes_on_the_results": {"on_the_method": {"known_error": "We have no test on magnets or on bands as narrow as its electrons' and holes', whose masses depend strongly on the functional and the U, and whose real carriers often hop as small polarons."}}, "run_times": {"this_property": ["r²SCAN+U single point with band energies, 6 runs (32 atoms, 144 k-points, spin-polarised): from 18 s (bands at 32 k-points) to 5.1 min (bands at 320 k-points) on 16 vCPUs, summing to 10 min.", "BoltzTraP2, band interpolation and Boltzmann transport (32 atoms, 24 bands, 361 irreducible k-points): 13 s on 4 vCPUs (AMD EPYC).", "Together these used 2.7 vCPU-hours."]}}